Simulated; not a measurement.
{"formula": "YNbRh2Bi2", "space_group": "Pmn2_1", "property": "band gap", "method": {"name": "HSE06, without phonons or spin–orbit coupling, but for the values that name the coupling", "program": "dft"}, "notes": ["HSE06's band edges were sought on its k-mesh, at points where the ground state's bands lie at or near their edges, and where its own levels pointed to a narrower gap. So a place that symmetry doesn't fix is usually taken from those bands, and is only rough.", "The change that spin–orbit coupling makes to the gap is from HSE06 made self-consistent with it.", "Coordinates of k are in the reciprocal axes of the conventional cell."], "values": {"band_gap_eV": 1.03, "gap_type": "indirect", "valence_top_at": "Γ", "conduction_bottom_at": "near k = (0.43, 0, 0)", "least_direct_gap_eV": 1.18, "least_direct_gap_at": "Γ", "band_gap_with_spin_orbit_eV": 0.93, "least_direct_gap_with_spin_orbit_eV": 1.14}, "structure": {"cell": {"a": 4.57, "b": 9.1, "c": 6.447}, "sites": [["Y", "2a", 0, 0.1251, 0], ["Nb", "2a", 0, 0.6208, 0.0246], ["Rh", "2a", 0, 0.3917, 0.2824], ["Rh", "2a", 0, 0.8485, 0.237], ["Bi", "2a", 0, 0.1264, 0.4957], ["Bi", "2a", 0, 0.6258, 0.535]], "relaxed_in": "r²SCAN", "starting_structure": "a calculated one from the Open Quantum Materials Database"}, "ground_state": {"method": "r²SCAN", "program": "dft", "energy_above_hull_meV_per_atom": 0, "band_gap_eV": 0.71, "band_gap_with_spin_orbit_eV": 0.65, "magnetic_order": "none"}, "notes_on_the_results": {"on_the_method": {"known_error": "In our tests on 13 compounds of Ru, Rh or Os without moments, to which it gave under 2.3 eV, HSE06's gap was always wider than the measured one, by 0.35 eV on average."}}, "run_times": {"this_property": ["HSE06 single point with band energies, 2 runs (12 atoms): 21 s (18 k-points, bands at 1 k-point) and 64 s (72 k-points, bands at 8 k-points) on 16 vCPUs (AMD EPYC).", "HSE06+SOC single point with band energies (12 atoms, 18 k-points, bands at 1 k-point): 1.7 min on 32 vCPUs (AMD EPYC).", "Together these used 77 vCPU-minutes."]}}